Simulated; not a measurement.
{"formula": "CsSrBrCl2", "space_group": "P4/mmm", "property": "effective masses", "method": {"name": "r²SCAN+rVV10 without spin–orbit coupling or phonons, as the bare bands' conductivity masses, averaged over each edge's carriers at 300 K", "program": "The DFT code and BoltzTraP2 26.3.1", "known_error": "In our tests against HSE06 with spin–orbit coupling, r²SCAN's mean masses were 8% off for the electrons of 12 semiconductors and 13% off for the holes of nine, which were mostly too light."}, "notes": ["A carrier's mass is the harmonic mean over directions.", "The distance to the next band is the least at one k-point, among the states within 0.1 eV of the edge.", "Spin–orbit coupling splits a degenerate valence top, and can make the holes' density-of-states mass lighter.", "The remaining notes are on the crystal's structure and ground state.", "The gap of a halide in r²SCAN+rVV10 is typically 25 to 35% too narrow, by our tests."], "values": {"electron_mass_mₑ": 0.4, "electron_masses_by_direction_mₑ": {"in the ab plane": 0.41, "along c": 0.4}, "electron_density_of_states_mass_mₑ": 0.4, "effective_density_of_conduction_states_at_300_K_per_cm3": 6.3e+18, "conduction_bottom_at": "Γ", "distance_to_the_next_conduction_band_eV": 0.65, "hole_mass_mₑ": 2.5, "hole_masses_by_direction_mₑ": {"in the ab plane": 4.2, "along c": 1.4}, "hole_density_of_states_mass_mₑ": 5.6, "effective_density_of_valence_states_at_300_K_per_cm3": 3.3e+20, "valence_top_at": "A", "distance_to_the_next_valence_band_eV": 0.0}, "structure": {"cell": {"a": 5.617, "c": 5.937}, "sites": [["Cs", "1a", 0, 0, 0], ["Sr", "1d", 0.5, 0.5, 0.5], ["Br", "1c", 0.5, 0.5, 0], ["Cl", "2e", 0, 0.5, 0.5]], "relaxed_in": "r²SCAN+rVV10", "starting_structure": "a calculated one from the Alexandria database"}, "ground_state": {"method": "r²SCAN+rVV10", "program": "dft", "energy_above_hull_meV_per_atom": 52, "magnetic_order": "none"}, "notes_on_the_results": {"notes": ["Two bands meet at the valence top, to within 5 meV."]}, "run_times": {"this_property": ["r²SCAN+rVV10 single point with band energies, 3 runs (5 atoms, 48 k-points): from 7 s (bands at 42 k-points) to 38 s (bands at 138 k-points) on 4 vCPUs (Intel Xeon), summing to 52 s.", "r²SCAN+rVV10 single point with band energies, 3 runs (5 atoms, 48 k-points): from 5 s (bands at 216 k-points) to 11 s (bands at 320 k-points) on 16 vCPUs, summing to 25 s.", "BoltzTraP2, band interpolation and Boltzmann transport (5 atoms, 5 bands, 380 irreducible k-points): 12 s on 4 vCPUs (Intel Xeon).", "Together these used 11 vCPU-minutes."]}}